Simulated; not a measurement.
{"formula": "LaTiTeO6", "space_group": "P312", "property": "orbital make-up of the electronic states", "method": {"name": "r²SCAN, with Löwdin's projections of the states", "program": "our DFT code", "known_error": "In our tests on 61 crystals, our DFT code and VASP agreed within 0.05 eV on a centre and 1 point on a share nine times in ten, but another choice of orbitals often changes a share by 10 to 60% of itself, and typically moves a centre by 0.1 eV, or by 0.3 for an early metal's d and 0.7 for a metal's p."}, "notes": ["Our DFT code projects the states on free atoms' orbitals, made orthogonal by Löwdin's method, and our own script averages over energy, so counts and shares are approximate.", "A shell's centre is the mean energy of the middle 80% of its filled states, over all its element's atoms, and its marks are the means around their 10% and 90% points. Its count includes its share of the bonds, so a formally empty shell has one too.", "What a shell has below the lowest energy that is counted, as in the 2s bands of N, O and F, is left out, so its count can be short.", "Energies are from the Fermi level, and states are counted down to −12 eV, or −17 for Te 5s. A shell may have gaps between its marks, so its centre is a mean and needn't be a level. Weight in a distant band can pull a mark far out, and the centre too.", "Densities of states are of both spins, and are converged to about 5%, except beside narrow peaks and in dips. Those at the Fermi level are averaged over about 0.1 eV, so beside a steep edge they take in its tail.", "The rest of the states lies in shells that aren't named, such as most elements' outer s, or in no orbital, as between the atoms. Most metals' empty p shells aren't projected on, so their neighbours' counts and shares take in part of that weight.", "The d shell of La is wide enough to take in part of the neighbours' states, so its weight in the filled states and at the Fermi level can be too high.", "The f shell of La is empty in the free atom, so its count is mixed in from other states, and its weight in the filled states and at the Fermi level depends much on the projection.", "These states are calculated without spin–orbit coupling, which would split Te 5p.", "The remaining notes are on the crystal's structure and ground state.", "Without a U, r²SCAN can turn an insulating oxide or halide with moments into a metal.", "r²SCAN can give a metal moments that are too large, or that the real one lacks, and can choose the wrong order."], "structure": {"cell": {"a": 5.293, "c": 5.161}, "sites": [["La", "1a", 0, 0, 0], ["Ti", "1d", "1/3", "2/3", 0.5], ["Te", "1f", "2/3", "1/3", 0.5], ["O", "6l", 0.0039, 0.3735, 0.2879]], "relaxed_in": "r²SCAN", "starting_structure": "a calculated one from the Alexandria database"}, "values": {"filled_shells": {"La 5d": {"electrons_per_atom": 1.0, "centre_eV": -5.34, "lower_mark_eV": -7.8, "upper_mark_eV": -3.4}, "La 4f": {"electrons_per_atom": 0.2, "centre_eV": -4.26, "lower_mark_eV": -6.6, "upper_mark_eV": -2.4}, "Ti 3d": {"electrons_per_atom": 2.0, "centre_eV": -5.0, "lower_mark_eV": -7.6, "upper_mark_eV": -0.8}, "Te 5s": {"electrons_per_atom": 1.1, "centre_eV": -9.84, "lower_mark_eV": -12.3, "upper_mark_eV": 0.0}, "Te 5p": {"electrons_per_atom": 1.4, "centre_eV": -7.6, "lower_mark_eV": -7.9, "upper_mark_eV": -6.4}, "O 2p": {"electrons_per_atom": 4.9, "centre_eV": -4.82, "lower_mark_eV": -7.4, "upper_mark_eV": -3.4}}, "states_at_the_fermi_level_per_eV_per_atom": null, "mean_states_per_eV_per_atom_in_ranges_from_the_fermi_level": {"−1.5 to 0 eV": 0.074, "−0.3 to 0 eV": 0.34, "0 to 0.3 eV": 0.076, "0 to 1.5 eV": 0.22}, "shares_at_the_fermi_level_percent": {"O 2p": 38, "Ti 3d": 28, "Te 5s": 24, "La 5d": 4, "La 4f": 1, "the rest": 4}, "states_at_the_fermi_level_per_eV_per_atom_of_its_element": null}, "ground_state": {"method": "r²SCAN", "program": "our DFT code", "energy_above_hull_meV_per_atom": 112, "magnetic_order": "antiferromagnetic"}, "notes_on_the_results": {"notes": ["No value is given for the states at the Fermi level, since the states vary too steeply with energy there for an average to describe them.", "Within 1.5 eV of the Fermi level the density of states, per eV and atom and averaged over about 0.1 eV, is highest (1.07) at +1.25 eV. It stays above half of that from +1.18 to +1.38 eV. Unaveraged, it is under 0.002, as in a gap or a very light band, from about −3.12 to −0.52 eV."]}, "run_times": {"this_property": ["Our DFT code, r²SCAN single point with density of states (18 atoms, 256 k-points, 1,372-point k-mesh for the density of states, spin-polarised): 59 s on 16 vCPUs (AMD EPYC)."]}}